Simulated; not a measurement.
{"formula": "Ca5Pd", "space_group": "Pmma", "property": "relaxed structure and formation energy", "method": {"name": "r²SCAN", "program": "dft", "known_error": "On alloys and other crystals with few anions or none in our tests, it missed measured formation enthalpies by 0.05 eV per atom and volumes by 1.5% on average. Its competing phases and elements may have used any of our builds. Put on one zero, their energies agreed within 0.13 meV per atom in nine of ten, but about one magnetic run in fifty ended in another state."}, "notes": ["A learned potential took the relaxation's first steps, and DFT finished it. No distortion of lower symmetry was looked for, except any that an order of spins or orbitals brings, so the crystal may be unstable against one.", "The hull is built from a list of measured and predicted phases of these elements, in the same method. Most of those were relaxed by a learned potential and then loosely by DFT, which in a few left the potential's cell as it was.", "In our tests the cohesive energies of 22 transition metals missed by 0.4 eV per atom on average, and a compound carries its elements' errors in proportion.", "The states at the Fermi level are averaged over about 0.1 eV.", "A label such as Ca1 counts that element's sites, in the structure's order.", "The formation energy is relative to fcc Ca and fcc Pd (ferromagnetic in r²SCAN, unlike the real metal; the moments lower that metal by about 10 meV per Pd atom)."], "structure": {"cell": {"a": 10.825, "b": 4.303, "c": 9.158}, "sites": [["Ca", "2a", 0, 0, 0], ["Ca", "2e", 0.25, 0, 0.4013], ["Ca", "2f", 0.25, 0.5, 0.0477], ["Ca", "4j", 0.0782, 0.5, 0.6891], ["Pd", "2e", 0.25, 0, 0.8156]], "relaxed_in": "r²SCAN", "before_relaxation": {"source": "a calculated one from the Alexandria database", "space_group": "Pmma", "cell": {"a": 10.837, "b": 4.286, "c": 9.08}, "sites": [["Ca", "2a", 0, 0, 0], ["Ca", "2e", 0.25, 0, 0.4045], ["Ca", "2f", 0.25, 0.5, 0.0501], ["Ca", "4j", 0.0765, 0.5, 0.6881], ["Pd", "2e", 0.25, 0, 0.8111]]}}, "values": {"formation_energy_eV_per_atom": -0.249, "energy_above_hull_meV_per_atom": 34, "cohesive_energy_eV_per_atom": 2.67, "band_gap_eV": 0.0, "states_at_fermi_level_per_eV_per_atom": 0.79, "unenhanced_sommerfeld_coefficient_mJ_per_K2_per_mol_of_atoms": 1.86, "density_g_per_cm3": 2.39, "volume_Å3_per_atom": 35.55, "magnetic_order": "none", "dimensions_of_bonding": 3, "is_polar": false, "nearest_neighbours_Å": {"Ca–Pd": 3.02}, "neighbours": {"Ca1": "2 Pd at 3.19 Å and 8 Ca (4 at 3.48 and 4 at 3.67 Å)", "Ca2": "1 Pd at 3.79 Å and 12 Ca at 3.88 to 4.30 Å", "Ca3": "2 Pd at 3.02 Å (91° apart) and 8 Ca (4 at 3.48, 2 at 3.77 and 2 at 3.89 Å)", "Ca4": "2 Pd at 3.07 Å (89° apart) and 12 Ca at 3.67 to 4.30 Å", "Pd": "9 Ca (8 at 3.02 to 3.19 and 1 at 3.79 Å)"}, "lowest_mixture_of_other_formulas": [{"formula": "Ca3Pd", "space_group": "Pnma", "share_of_atoms": 0.667, "formation_energy_eV_per_atom": -0.424, "structure_is_from": "the Materials Project"}, {"formula": "Ca", "share_of_atoms": 0.333}], "energy_above_that_mixture_meV_per_atom": 33}, "notes_on_the_results": {"notes": ["The crystal lies 34 meV per atom above another structure of this formula, one built by analogy with a form of Ca₅Ni, in space group Pnma. That structure has a formation energy of −0.283 eV per atom and 35.6 Å³ per atom, and is listed with 24 atoms in its primitive cell. On its own mesh of k-points, that structure's gap is zero in r²SCAN.", "The relaxed crystal is itself among the listed phases, one from Alexandria.", "The relaxation ended with a net 0.21 μB in its cell of 12 atoms, which counts as only a trace, so the final run had no spin."]}, "run_times": {"relaxation_and_ground_state": ["The learned potential PET-MAD, first guess at the structure, which DFT may not use (12 atoms): 13 s on 4 vCPUs (AMD EPYC).", "r²SCAN single point, 3 runs (12 atoms): from 11 s (84 k-points, light settings) to 40 s (24 k-points, spin-polarised) on 4 vCPUs, summing to 85 s.", "r²SCAN relaxation, 2 runs (12 atoms): 15 s (216 k-points, 3 steps) and 79 s (96 k-points, spin-polarised, 6 steps) on 16 vCPUs (AMD EPYC).", "r²SCAN single point with band energies (12 atoms, 120 k-points, bands at 116 k-points): 13 s on 16 vCPUs (AMD EPYC).", "Together these used 35 vCPU-minutes."]}}